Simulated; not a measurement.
{"formula": "Bi3CuO6", "space_group": "P2/m", "property": "a calculation that gave no result", "of": {"calculation": "a core-hole calculation", "settings": {"element": "Cu", "functional": "hse06"}}, "method": {"name": "a core-hole calculation in HSE06, for the crystal as relaxed in r²SCAN", "program": "dft"}, "notes": ["The remaining notes are on the crystal's structure and ground state.", "r²SCAN binds monovalent Cu in oxides too weakly against divalent Cu and the metal, by about 0.1 eV for each Cu atom in our test against measurement. So it makes Cu₂O unstable against CuO and Cu, though the real one is stable.", "r²SCAN puts Cu's and Ag's filled d levels too high, so such a compound's gap is typically 0.8 to 1.5 eV too narrow, and can close."], "structure": {"cell": {"a": 3.979, "b": 5.561, "c": 6.758, "beta": 102.42}, "sites": [["Bi", "1a", 0, 0, 0], ["Bi", "2n", 0.3716, 0.5, 0.7267], ["Cu", "1c", 0, 0, 0.5], ["O", "2j", 0.5, 0.2643, 0], ["O", "4o", 0.0799, 0.233, 0.3221]], "relaxed_in": "r²SCAN", "starting_structure": "a calculated one, made by putting other elements into a structure from the Materials Project or the Crystallography Open Database and relaxing it with the learned potential PET-OMat"}, "ground_state": {"method": "r²SCAN", "program": "dft", "energy_above_hull_meV_per_atom": 56, "magnetic_order": "none"}, "notes_on_the_results": {"notes": ["The DFT code gave no binding energy, since with the hole the supercell's moments or occupations changed by more than it allows for a hole.", "The remaining notes are on the crystal's structure and ground state.", "The crystal's relaxation began in space group P-1 with 10 atoms in the primitive cell, and ended within 0.03 Å of the higher symmetry of space group P2/m."]}, "run_times": {"this_calculation": ["HSE06 single point (10 atoms, 108 k-points): 28 s on 16 vCPUs (AMD EPYC).", "r²SCAN DFPT permittivity and Born charges with their ground state (10 atoms, 224 k-points, 896-point k-mesh for the field's response in a reduced basis, 1,600-point k-mesh for the sum of the electric susceptibility): 6.3 min on 16 vCPUs (AMD EPYC).", "pydefect, image-charge correction: 1 s on 4 vCPUs (AMD EPYC).", "HSE06 ΔSCF core-level binding energy from a ground state and a spin-polarised core-hole run, with its final state rejected (40 atoms, 3×3×3 k-mesh): 40 min on 32 vCPUs (AMD EPYC).", "Together these used 23 vCPU-hours."]}}